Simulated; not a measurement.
{"formula": "Zr2Ni7", "space_group": "C2/m", "property": "orbital make-up of the electronic states", "method": {"name": "r²SCAN, with Löwdin's projections of the states", "program": "our DFT code", "known_error": "In our tests on 61 crystals, our DFT code and VASP agreed within 0.05 eV on a centre and 1 point on a share nine times in ten, but another choice of orbitals often changes a share by 10 to 60% of itself, and typically moves a centre by 0.1 eV, or by 0.3 for an early metal's d and 0.7 for a metal's p."}, "notes": ["Our DFT code projects the states on free atoms' orbitals, made orthogonal by Löwdin's method, and our own script averages over energy, so counts and shares are approximate.", "A shell's centre is the mean energy of the middle 80% of its filled states, over all its element's atoms, and its marks are the means around their 10% and 90% points. Its count includes its share of the bonds, so a formally empty shell has one too.", "Energies are from the Fermi level, and states are counted down to −12 eV, or −17 for Zr 4d. A shell may have gaps between its marks, so its centre is a mean and needn't be a level. Weight in a distant band can pull a mark far out, and the centre too.", "Densities of states are of both spins, and are converged to about 5%, except beside narrow peaks and in dips. Those at the Fermi level are averaged over about 0.1 eV, so beside a steep edge they take in its tail.", "The rest of the states lies in shells that aren't named, such as most elements' outer s, or in no orbital, as between the atoms. Most metals' empty p shells aren't projected on, so their neighbours' counts and shares take in part of that weight."], "structure": {"cell": {"a": 4.648, "b": 8.157, "c": 6.24, "beta": 106.02}, "sites": [["Zr", "4i", 0.1083, 0, 0.2723], ["Ni", "2b", 0, 0.5, 0], ["Ni", "4e", 0.25, 0.25, 0], ["Ni", "8j", 0.1268, 0.3337, 0.3434]], "relaxed_in": "r²SCAN", "starting_structure": "a calculated one from the Materials Project"}, "values": {"filled_shells": {"Zr 4d": {"electrons_per_atom": 3.2, "centre_eV": -2.73, "lower_mark_eV": -4.8, "upper_mark_eV": -0.6}, "Ni 3d": {"electrons_per_atom": 8.8, "centre_eV": -1.99, "lower_mark_eV": -3.7, "upper_mark_eV": -0.6}}, "states_at_the_fermi_level_per_eV_per_atom": 0.79, "mean_states_per_eV_per_atom_in_ranges_from_the_fermi_level": {"−1.5 to 0 eV": 2.02, "−0.3 to 0 eV": 0.98, "0 to 0.3 eV": 0.69, "0 to 1.5 eV": 0.62}, "shares_at_the_fermi_level_percent": {"Ni 3d": 69, "Zr 4d": 18, "the rest": 13}, "states_at_the_fermi_level_per_eV_per_atom_of_its_element": {"Zr 4d": 0.64, "Ni 3d": 0.71}}, "ground_state": {"method": "r²SCAN", "program": "our DFT code", "energy_above_hull_meV_per_atom": 0, "magnetic_order": "none"}, "notes_on_the_results": {"notes": ["Within 1.5 eV of the Fermi level the density of states, per eV and atom and averaged over about 0.1 eV, is highest (2.88) at −0.90 eV. It stays above half of that from −1.58 to −0.33 eV, which reaches beyond those 1.5 eV. Within 1.5 eV of the Fermi level it is lowest (0.54) at +0.40 eV.", "The remaining notes are on the crystal's structure and ground state.", "The crystal's relaxation began in space group C2/m with 18 atoms in the primitive cell, and ended within 0.03 Å of a smaller cell in that group."]}, "run_times": {"this_property": ["Our DFT code, r²SCAN single point with density of states (9 atoms, 486 k-points, 3,179-point k-mesh for the density of states): 40 s on 16 vCPUs (AMD EPYC)."]}}